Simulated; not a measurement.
{"series": "Guests on O's site in TiO2 (P4_2/mnm)", "what_changes": "the guest", "about": "These values are gathered from the members' own records, and the series may have further members that aren't given here. A pair of members is compared in the methods that have both. The methods disagree on it if two put it in opposite orders, each by more than any stated margin, and it's otherwise too close to tell if one is within that margin. Signs are counted likewise. A percentage is null where the mean size is within the margin. Agreement between methods doesn't show that they're right.", "quantities": [{"quantity": "the donor level, at which it stops being positive, in eV below the conduction-band bottom", "methods_and_checks": ["Each member is one guest atom in a supercell at one k-point, corrected for the cell's size, and usually by a larger cell in r²SCAN, which in narrow gaps has four. With VASP its structures were searched for in PBEsol and relaxed in r²SCAN, with rVV10 where that is named. The hybrids HSE06 and DD-RSH-CAM, in our DFT code, start mainly from those and from each other's, and r²SCAN's levels are set against HSE06's band edges, so the three aren't independent. Spin–orbit coupling is left out. Where an element has several sites, members may be on different ones. A value that isn't settled is left out, and the members' own records have further doubts. On 104 measured levels r²SCAN was 14% of the gap off on average, which passed our mark. It missed on 3d metals on a site and in Ge. On 105 measured levels HSE06 was 13% of the gap off on average, which passed our mark. It missed on 3d metals on a site, on interstitials and in Ge. On 98 measured levels DD-RSH-CAM was 16% of the gap off on average, which passed our mark. It missed on 3d metals on a site, on interstitials, in Ge, on single acceptors, on interstitial hydrogen and on 3d metals. The tests of the method as it's run here weren't blind: the calculation, and our rules for which values count, were refined after results on those cases had been seen, though nothing was fitted to them. In earlier blind tests against measurement, all three passed our mark on hydrogen and missed it on single donors, and r²SCAN passed it on 3d metals and missed it on single acceptors. A level in the gap is never negative, so the tally of signs says nothing here."], "members": [{"member": "H", "note": "It rests on a trapped carrier's orbital in r²SCAN.", "r²SCAN": 0.18, "HSE06": 0.31, "DD-RSH-CAM": 0.8}, {"member": "B", "note": "None is counted, though there may be one, in r²SCAN. It isn't settled in HSE06 and DD-RSH-CAM."}, {"member": "C", "note": "It is (+6/−2) in r²SCAN. It isn't settled in HSE06 and DD-RSH-CAM.", "r²SCAN": 0.75}, {"member": "F", "note": "It rests on a trapped carrier's orbital in r²SCAN.", "r²SCAN": 0.12, "HSE06": 0.21, "DD-RSH-CAM": 0.68}, {"member": "Si", "note": "None is counted, though there may be one, in r²SCAN. It isn't settled in HSE06 and DD-RSH-CAM."}, {"member": "S", "note": "It is (+6/0) in r²SCAN. It isn't settled in HSE06 and DD-RSH-CAM.", "r²SCAN": 1.23}, {"member": "Cl", "note": "It rests on a trapped carrier's orbital in r²SCAN.", "r²SCAN": 0.09, "HSE06": 0.2, "DD-RSH-CAM": 0.71}, {"member": "Se", "note": "It is (+4/0) in each method.", "r²SCAN": 1.12, "HSE06": 0.94, "DD-RSH-CAM": 1.25}, {"member": "Br", "note": "It rests on a trapped carrier's orbital in r²SCAN.", "r²SCAN": 0.17, "HSE06": 0.2, "DD-RSH-CAM": 0.65}], "agreement": {"margin": 0.05, "all methods": {"on_each_member's_sign": {"agree": 5, "disagree": 0}, "on_each_pair's_order": {"agree": 6, "disagree": 1, "too_close_to_tell": 3}}, "HSE06 against r²SCAN": {"on_each_member's_sign": {"agree": 5, "disagree": 0}, "on_each_pair's_order": {"agree": 6, "disagree": 0, "too_close_to_tell": 4}, "mean_difference": 0.036, "mean_absolute_difference_as_percent_of_the_mean_size": 32.1, "mean_absolute_difference_in_changes_between_members_as_percent_of_their_mean_size": 33.0}, "DD-RSH-CAM against r²SCAN": {"on_each_member's_sign": {"agree": 5, "disagree": 0}, "on_each_pair's_order": {"agree": 6, "disagree": 1, "too_close_to_tell": 3}, "mean_difference": 0.482, "mean_absolute_difference_as_percent_of_the_mean_size": 143.5, "mean_absolute_difference_in_changes_between_members_as_percent_of_their_mean_size": 52.8}}}, {"quantity": "formation energy from the elements at 0 K, with the Fermi level in mid-gap, in eV", "methods_and_checks": ["The guest comes from its element at 0 K, and any atom that it replaces returns to its own, so no compound limits their chemical potentials. The Fermi level is in the middle of HSE06's gap, and each method has its own lowest charge there. The elements have r²SCAN's structures and magnetic orders in each method, but for weak moments and moves worth under 0.05 eV, and any change that r²SCAN found in a larger supercell is added in each. Unless it's noted otherwise, the r²SCAN and rev-vdW-DF2 values are VASP's, shifted by our DFT code's difference from it on single points in r²SCAN. The HSE06 value comes from the same code and supercells as its levels, with no dispersion forces. The rev-vdW-DF2 value comes from single points in VASP on r²SCAN's structures and spins, at each charge within 0.5 eV of the lowest in r²SCAN. HSE06's and rev-vdW-DF2's formation energies haven't been checked against measurements."], "members": [{"member": "H", "r²SCAN": 3.1, "HSE06": 2.75, "rev-vdW-DF2": 3.13}, {"member": "B", "note": "The shift of VASP's values is 0.48 eV downwards.", "r²SCAN": -2.3, "HSE06": -3.45, "rev-vdW-DF2": -1.94}, {"member": "C", "note": "The shift of VASP's values is 0.74 eV downwards.", "r²SCAN": 1.06, "HSE06": -0.35, "rev-vdW-DF2": 1.33}, {"member": "N", "r²SCAN": 4.56, "rev-vdW-DF2": 4.39}, {"member": "F", "r²SCAN": -1.85, "HSE06": -2.0, "rev-vdW-DF2": -1.61}, {"member": "Si", "note": "The shift of VASP's values is 0.61 eV downwards.", "r²SCAN": -3.61, "HSE06": -4.72, "rev-vdW-DF2": -2.94}, {"member": "P", "note": "The shift of VASP's values is 0.58 eV downwards.", "r²SCAN": -2.54, "HSE06": -3.84, "rev-vdW-DF2": -1.72}, {"member": "Cl", "note": "The shift of VASP's values is 0.27 eV downwards.", "r²SCAN": 2.5, "HSE06": 2.26, "rev-vdW-DF2": 2.43}, {"member": "Br", "note": "The shift of VASP's values is 0.29 eV downwards.", "r²SCAN": 4.46, "HSE06": 4.03, "rev-vdW-DF2": 4.39}], "agreement": {"margin": 0.1, "all methods": {"on_each_member's_sign": {"agree": 8, "disagree": 1}, "on_each_pair's_order": {"agree": 34, "disagree": 1, "too_close_to_tell": 1}}, "rev-vdW-DF2 against r²SCAN": {"on_each_member's_sign": {"agree": 9, "disagree": 0}, "on_each_pair's_order": {"agree": 34, "disagree": 1, "too_close_to_tell": 1}, "mean_difference": 0.231, "mean_absolute_difference_as_percent_of_the_mean_size": 10.4, "mean_absolute_difference_in_changes_between_members_as_percent_of_their_mean_size": 10.6}, "HSE06 against r²SCAN": {"on_each_member's_sign": {"agree": 7, "disagree": 1}, "on_each_pair's_order": {"agree": 28, "disagree": 0}, "mean_difference": -0.768, "mean_absolute_difference_as_percent_of_the_mean_size": 28.7, "mean_absolute_difference_in_changes_between_members_as_percent_of_their_mean_size": 16.9}}}, {"quantity": "its charge with the Fermi level in mid-gap", "methods_and_checks": ["Each member is one guest atom in a supercell at one k-point, corrected for the cell's size, and usually by a larger cell in r²SCAN, which in narrow gaps has four. With VASP its structures were searched for in PBEsol and relaxed in r²SCAN, with rVV10 where that is named. The hybrids HSE06 and DD-RSH-CAM, in our DFT code, start mainly from those and from each other's, and r²SCAN's levels are set against HSE06's band edges, so the three aren't independent. Spin–orbit coupling is left out. Where an element has several sites, members may be on different ones. A value that isn't settled is left out, and the members' own records have further doubts. On 104 measured levels r²SCAN was 14% of the gap off on average, which passed our mark. It missed on 3d metals on a site and in Ge. On 105 measured levels HSE06 was 13% of the gap off on average, which passed our mark. It missed on 3d metals on a site, on interstitials and in Ge. On 98 measured levels DD-RSH-CAM was 16% of the gap off on average, which passed our mark. It missed on 3d metals on a site, on interstitials, in Ge, on single acceptors, on interstitial hydrogen and on 3d metals. The tests of the method as it's run here weren't blind: the calculation, and our rules for which values count, were refined after results on those cases had been seen, though nothing was fitted to them. In earlier blind tests against measurement, all three passed our mark on hydrogen and missed it on single donors, and r²SCAN passed it on 3d metals and missed it on single acceptors. In the tallies, a charge of 0 or two equal charges count as too close to tell."], "members": [{"member": "H", "r²SCAN": 1.0, "HSE06": 1.0, "DD-RSH-CAM": 1.0}, {"member": "B", "r²SCAN": 5.0, "HSE06": 5.0, "DD-RSH-CAM": 5.0}, {"member": "C", "r²SCAN": 6.0, "HSE06": 6.0, "DD-RSH-CAM": 6.0}, {"member": "N", "r²SCAN": -1.0}, {"member": "F", "r²SCAN": 1.0, "HSE06": 1.0, "DD-RSH-CAM": 1.0}, {"member": "Si", "r²SCAN": 6.0, "HSE06": 6.0, "DD-RSH-CAM": 6.0}, {"member": "P", "r²SCAN": 7.0, "HSE06": 7.0, "DD-RSH-CAM": 7.0}, {"member": "Cl", "r²SCAN": 1.0, "HSE06": 1.0, "DD-RSH-CAM": 1.0}, {"member": "Br", "r²SCAN": 1.0, "HSE06": 1.0, "DD-RSH-CAM": 1.0}], "agreement": {"all methods": {"on_each_member's_sign": {"agree": 8, "disagree": 0}, "on_each_pair's_order": {"agree": 21, "disagree": 0, "too_close_to_tell": 7}}, "HSE06 against r²SCAN": {"on_each_member's_sign": {"agree": 8, "disagree": 0}, "on_each_pair's_order": {"agree": 21, "disagree": 0, "too_close_to_tell": 7}, "mean_difference": 0.0, "mean_absolute_difference_as_percent_of_the_mean_size": 0.0, "mean_absolute_difference_in_changes_between_members_as_percent_of_their_mean_size": 0.0}, "DD-RSH-CAM against r²SCAN": {"on_each_member's_sign": {"agree": 8, "disagree": 0}, "on_each_pair's_order": {"agree": 21, "disagree": 0, "too_close_to_tell": 7}, "mean_difference": 0.0, "mean_absolute_difference_as_percent_of_the_mean_size": 0.0, "mean_absolute_difference_in_changes_between_members_as_percent_of_their_mean_size": 0.0}}}, {"quantity": "the distance from the guest to its nearest atom at that charge, in Å", "methods_and_checks": ["It is VASP's, in the first supercell, after a search in PBEsol, and wasn't checked against measurement. Each functional relaxes from the last one's structure, and stops once it's predicted to gain under 8 meV more (16 in r²SCAN, after its first step), so distances may be a few hundredths of an Å off its own minimum, or still the last one's."], "members": [{"member": "H", "r²SCAN": 2.07}, {"member": "B"}, {"member": "C"}, {"member": "N", "r²SCAN": 1.89}, {"member": "F", "r²SCAN": 2.12}, {"member": "Si"}, {"member": "P"}, {"member": "Cl", "r²SCAN": 2.3}, {"member": "Br", "r²SCAN": 2.36}]}]}